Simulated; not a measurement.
{"material": "amorphous Zr₃₁Ti₂₈Al₂₆Hf₁₅ oxide", "nominal_atomic_percent": {"Al": 9.06, "Hf": 5.23, "O": 65.16, "Ti": 9.76, "Zr": 10.8}, "how_its_cells_were_made": "The learned potential PET-MAD-S 1.6 cooled 6 melts of about 100 atoms (starting temperature 3300 to 4100 K) at 73 to 90 K/ps, with its pressure corrected to DFT's, to 45% of their starting temperature, and then to 300 K in a few ps. VASP, in r²SCAN+rVV10 without spin, then relaxed each glass's atoms and volume at 0 K. Springs kept the hot anions from pairing. So fast a quench leaves more disorder than a real glass has, and the composition may really crystallise or unmix.", "cell": "Number 6 of 6. One cell's values scatter about the glass's.", "atoms_in_the_cell": {"Al": 8, "Hf": 5, "O": 64, "Ti": 10, "Zr": 11}, "structure": {"method": "A learned potential's quench, last relaxed in r²SCAN+rVV10 by our DFT code.", "cubic_cell_side_angstrom": 10.495, "positions_angstrom": {"Al": [[7.45, 1.17, 4.79], [3.24, 5.12, 2.86], [7.62, 1.13, 9.82], [3.19, 1.4, 3.78], [6.33, 0.73, 1.8], [9.0, 0.93, 2.65], [8.66, 8.97, 0.56], [8.69, 3.25, 1.01]], "Hf": [[10.24, 9.14, 8.75], [4.21, 2.5, 0.81], [0.11, 1.38, 6.0], [7.35, 7.37, 8.22], [8.34, 4.33, 5.81]], "O": [[2.35, 5.83, 10.14], [4.67, 5.36, 4.06], [7.29, 4.25, 1.56], [4.12, 1.12, 7.25], [4.26, 2.56, 4.65], [1.66, 4.41, 1.84], [1.88, 0.35, 6.51], [1.24, 7.38, 6.03], [7.35, 2.89, 4.43], [0.96, 7.42, 8.6], [8.83, 10.26, 9.73], [6.16, 8.77, 9.11], [8.41, 7.55, 9.94], [7.03, 5.59, 9.31], [0.64, 4.04, 9.66], [9.88, 2.5, 2.21], [9.66, 6.14, 5.63], [6.86, 0.74, 8.29], [9.33, 9.76, 2.19], [3.91, 3.71, 7.29], [1.74, 5.18, 7.24], [4.7, 6.1, 6.48], [6.46, 3.5, 6.81], [5.97, 6.42, 1.01], [1.51, 1.72, 4.43], [9.45, 4.79, 7.7], [9.23, 7.75, 7.51], [3.36, 7.62, 4.5], [4.76, 10.2, 1.77], [3.44, 8.58, 7.12], [0.6, 9.01, 4.17], [2.83, 2.07, 2.2], [4.47, 4.18, 9.82], [9.07, 2.37, 6.97], [7.15, 5.93, 6.79], [6.39, 8.38, 6.58], [0.62, 6.8, 2.01], [6.97, 9.53, 1.03], [5.54, 2.2, 2.38], [7.18, 0.2, 3.31], [8.26, 7.46, 1.86], [4.36, 4.34, 1.73], [1.04, 2.28, 7.81], [4.02, 8.19, 0.33], [10.48, 8.68, 0.29], [3.46, 10.19, 4.12], [10.1, 3.54, 4.95], [10.02, 9.97, 6.74], [9.21, 0.91, 4.5], [3.99, 10.09, 9.12], [4.42, 6.55, 8.96], [7.28, 5.38, 4.32], [6.12, 0.8, 5.81], [1.56, 9.94, 8.97], [8.01, 8.18, 4.53], [9.41, 4.98, 0.73], [2.06, 9.32, 1.92], [3.39, 6.63, 2.0], [5.76, 1.18, 0.04], [2.15, 4.76, 4.23], [7.93, 1.49, 1.25], [8.62, 2.68, 9.75], [2.88, 2.14, 9.66], [5.76, 8.04, 3.35]], "Ti": [[0.48, 8.62, 2.09], [9.9, 3.18, 8.47], [0.78, 5.5, 0.73], [7.38, 8.7, 2.89], [7.74, 6.04, 0.58], [0.17, 6.21, 7.26], [2.53, 0.86, 8.27], [5.01, 2.4, 6.26], [4.34, 6.02, 0.4], [5.2, 9.61, 10.47]], "Zr": [[3.79, 8.58, 2.6], [6.07, 6.84, 5.12], [2.51, 4.05, 8.86], [2.9, 5.96, 5.65], [0.83, 3.3, 3.43], [2.94, 8.05, 8.97], [5.58, 10.07, 7.46], [9.74, 8.26, 5.45], [5.51, 4.91, 7.98], [2.33, 9.17, 5.47], [6.08, 4.02, 3.2]]}}, "density": {"method": "The volume that VASP's r²SCAN+rVV10 gave after the learned potential's quench.", "known_error": "It was 4% from the measured density (root mean square) in 45 oxide glasses and dense films.", "g_per_cm3": 5.19}, "thermal_conductivity": {"method": "Calculated by the harmonic theory of Allen and Feldman, in r²SCAN+rVV10 without spin, by our plane-wave PAW DFT code. That relaxed the cell's atoms again at its volume, to 0.003 eV/Å, and found its force constants by perturbation theory, at 500 eV and Γ. They were interpolated to 4×4×4 wavevectors, with the long-ranged forces of the Born charges. A mode's diffusivity sums its couplings to the others by the heat flux, and we gave that sum's delta function a Gaussian's standard deviation of 1.3 meV, which is four spacings of the lower half of the modes. The modes have Bose–Einstein statistics, and the structure is frozen at every temperature. Anharmonicity, the long free paths of sound waves, any electrons' heat and a film's interfaces are left out.", "known_error": "It usually reads low, and it failed its check on films. For about 55 bulk oxide glasses at room temperature, it gave a median 0.8 of the measured value, and 0.65 to 1.1 for eight in ten. About a quarter of those were measured as diffusivities, which we multiplied by our own heat capacities. For 19 oxide and nitride films the median was 0.8 too, but that range was 0.5 to 1.6, and it predicted the changes between one laboratory's films no better than assuming none. In–Zn and In–Ga–Zn oxides read 0.45 to 0.75, and no oxide of Hf or Zr could be checked. Other temperatures are nearly unchecked, and the cold values can be much lower still, as Si₃N₄'s was at 100 K.", "at_300_k_w_per_m_k": 1.04, "along_x_y_and_z_at_300_k_w_per_m_k": [1.0, 1.02, 1.11], "by_temperature_w_per_m_k": {"100 K": 0.447, "150 K": 0.666, "200 K": 0.833, "250 K": 0.955, "300 K": 1.04, "400 K": 1.16, "500 K": 1.22, "600 K": 1.26}}, "dielectric_response": {"method": "Perturbation theory in r²SCAN+rVV10 by our DFT code, on a shifted 2×2×2 mesh, with the ions' part from the harmonic modes at Γ. One soft mode can dominate that part in a cell.", "known_error": "These weren't themselves checked against measurements. In 356 oxide cells both constants were a median 2% above those of a method in VASP, whose static constant erred by about 25% against measured oxides. That one was 1.6 to 1.8 times too high for five of nine films with much La or Zr, and only 0.4 to 0.6 of the four highest measured constants, those of Nb₂O₅, SrTa₂O₆, LaLuO₃ and a bismuth borate.", "electronic_dielectric_constant": 4.49, "static_dielectric_constant": 20.2, "mean_born_charges_e": {"Al": 3.15, "Hf": 5.1, "O": -2.43, "Ti": 4.95, "Zr": 5.05}}, "run_times": ["r²SCAN+rVV10 relaxation, perturbation theory with a field and Allen–Feldman sums in our DFT code (98 atoms): 508 s on 16 vCPUs (AMD EPYC)."]}